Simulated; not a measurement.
{"formula": "Sr2Ag2US6", "space_group": "C2/m", "property": "electric field gradients and quadrupole couplings", "method": {"name": "r²SCAN+rVV10", "program": "dft", "known_error": "In our tests on 74 crystals, 83 quadrupole couplings of various elements lay typically 10% from the measured ones, and within 25% four times in five, though small ones can be far off."}, "notes": ["The gradients are for atoms at rest. Vzz is the tensor's principal value of largest size. A coupling is the size of eQVzz/h, for the isotope's tabulated quadrupole moment Q (Stone, IAEA, INDC(NDS)-0833, 2021). A site's number counts its element's sites in the structure's order.", "Spin–orbit coupling is left out, which can move the gradients at and beside U. In our tests it moved some heavy elements' by next to nothing, and Bi's in Bi₂Se₃ by over half.", "The remaining notes are on the crystal's structure and ground state.", "r²SCAN+rVV10 puts Cu's and Ag's filled d levels too high, so such a compound's gap is typically 0.6 to 1.1 eV too narrow, and can close.", "With spin–orbit coupling a gap in r²SCAN+rVV10 is usually too narrow, so it needn't be nearer the real one than the gap without."], "caution": "Some of these results are doubtful; see the notes after them.", "values": {"sites": {"Ag": {"Vzz_1e21_V_per_m2": -10.2, "asymmetry": 0.64}, "Sr": {"Vzz_1e21_V_per_m2": 3.39, "asymmetry": 0.52, "isotope": "87Sr", "quadrupole_coupling_size_MHz": 25.0, "highest_NQR_line_MHz": 4.08}, "U": {"Vzz_1e21_V_per_m2": null}, "S1": {"Vzz_1e21_V_per_m2": 3.1, "asymmetry": 0.63, "Vzz_axis": "at 85° to its shortest bond (to U)", "isotope": "33S", "quadrupole_coupling_size_MHz": 5.2, "highest_NQR_line_MHz": 2.77}, "S2": {"Vzz_1e21_V_per_m2": 4.08, "asymmetry": 0.85, "Vzz_axis": "towards a neighbouring Ag", "isotope": "33S", "quadrupole_coupling_size_MHz": 6.84, "highest_NQR_line_MHz": 3.81}}}, "structure": {"cell": {"a": 7.354, "b": 12.718, "c": 6.259, "beta": 103.42}, "sites": [["Ag", "4g", 0, 0.1205, 0], ["Sr", "4h", 0, 0.3317, 0.5], ["U", "2c", 0, 0, 0.5], ["S", "4i", 0.2505, 0, 0.2767], ["S", "8j", 0.1957, 0.1477, 0.7345]], "relaxed_in": "r²SCAN+rVV10", "starting_structure": "a calculated one from the Alexandria database"}, "ground_state": {"method": "r²SCAN+rVV10", "program": "dft", "energy_above_hull_meV_per_atom": 58, "magnetic_order": "none"}, "notes_on_the_results": {"notes": ["In 10²¹ V/m², Vzz comes out as +23.4 (asymmetry 0.62) at U. That isn't given as a value, since the f shell may be partly filled, and this calculation can't be relied on for which of its orbitals are filled.", "By Löwdin's projections, S1's p orbital along the axis of Vzz holds 1.54 electrons, and the two across it 1.54 each on average; S2's p orbital along the axis of Vzz holds 1.53 electrons, and the two across it 1.55 each on average. These counts move charge from anions to cations, so they compare only between sites with like neighbours, and to about 0.03 electron. In our tests an imbalance of under 0.2 electron followed the gradient poorly.", "Where the asymmetry is near 1, Vzz's sign and axis say little."]}, "run_times": {"this_property": ["r²SCAN+rVV10 single point with electric field gradients (11 atoms, 150 k-points): 19 s on 16 vCPUs (Intel Xeon).", "r²SCAN+rVV10 single point (11 atoms, 150 k-points): 8 s on 16 vCPUs (AMD EPYC).", "Together these used 7.2 vCPU-minutes."]}}